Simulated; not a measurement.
{"formula": "Ga2S3", "space_group": "Imm2", "property": "large polarons", "method": {"name": "r²SCAN, by Fröhlich's model and Feynman's solution of it, from the band masses, the Born charges and the vibrations at Γ", "program": "dft", "known_error": "In our tests on six simple semiconductors and halides, the electrons' coupling lay within 20% of the value that follows from measurements in five (listed by Devreese, arXiv:cond-mat/0004497) and was half of it in CuCl (whose measured phonon we took from memory), and holes, edges of d or f bands and compounds of Pb, Bi or Po weren't tested."}, "notes": ["Masses are in electron masses, at the polar phonons' energy from each band edge, and α is the Fröhlich coupling. The model leaves out short-range forces, which can trap a carrier whatever its α.", "Here k is in the reciprocal vectors of the cell that is given.", "The remaining notes are on the crystal's structure and ground state.", "The gap in r²SCAN is typically 20 to 30% too narrow, by our tests."], "structure": {"cell": {"a": 3.677, "b": 11.139, "c": 5.365}, "sites": [["Ga", "4d", 0, 0.1592, 0], ["S", "2a", 0, 0, 0.2434], ["S", "4d", 0, 0.3337, 0.236]], "relaxed_in": "r²SCAN", "starting_structure": "a calculated one from the Alexandria database"}, "values": {"electron_frohlich_coupling": 0.722, "electron_polaron_binding_meV": 26, "electron_polaron_mass_m_e": 0.3, "hole_frohlich_coupling": 1.6, "hole_polaron_binding_meV": 61, "hole_polaron_mass_m_e": 1.7, "mean_longitudinal_polar_phonon_meV": 36}, "ground_state": {"method": "r²SCAN", "program": "dft", "energy_above_hull_meV_per_atom": 0, "magnetic_order": "none"}, "notes_on_the_results": {"notes": ["ε∞ is 5.47 and ε₀ is 8.99, and 1/ε∞ − 1/ε₀, as a mean over directions, is 0.0704. The longitudinal polar modes that screen most lie between 12 and 54 meV. One mean stands for them only roughly.", "Electrons, at Γ: the conductivity mass is 0.26, and α uses ⟨√m⟩² = 0.27. Summed over the polar modes, α is 0.72, and with a mean phonon of 36 meV the length √(ħ/2mω) is 19.9 Å. The polaron is bound by 26.3 meV, and its mass is 0.30.", "Holes, at the zone-boundary point k = (0, 1, 0): the conductivity mass is 1.1, and α uses ⟨√m⟩² = 1.5. Summed over the polar modes, α is 1.60, and with a mean phonon of 37 meV the length √(ħ/2mω) is 8.4 Å. The polaron is bound by 60.8 meV, and its mass is 1.7. With the band's anisotropy, the coupling is taken to add to the polaron's mass as α = 2.40 would in a round band. By direction and band, the masses run from about 0.46 to 3.6 or more, so one mass stands for them only roughly."]}, "run_times": {"this_property": ["r²SCAN DFPT Γ-point phonons, permittivity and Born charges with their ground state (5 atoms, 128 k-points, further k-points of its own for the field's response): 19 s on 16 vCPUs (AMD EPYC).", "r²SCAN single point with band energies, 5 runs (5 atoms, 72 k-points): from 7 s (bands at 1 k-point) to 11 s (bands at 7 k-points) on 4 vCPUs (AMD EPYC), summing to 48 s.", "Together these used 8.3 vCPU-minutes."]}}